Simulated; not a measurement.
{"formula": "Li4Ge5O12", "space_group": "P-1", "property": "effective masses", "method": {"name": "r²SCAN without spin–orbit coupling or phonons, as the bare bands' conductivity masses, averaged over each edge's carriers at 300 K", "program": "The DFT code and BoltzTraP2 26.3.1", "known_error": "We have no test on bands as narrow as its holes', whose masses depend strongly on the functional, and whose real carriers often hop as small polarons, while in our tests the electrons' masses of 12 semiconductors were 8% off HSE06's."}, "notes": ["A carrier's mass is the harmonic mean over directions.", "The distance to the next band is the least at one k-point, among the states within 0.1 eV of the edge.", "Coordinates of k are in the reciprocal axes of the conventional cell.", "The remaining notes are on the crystal's structure and ground state.", "The gap in r²SCAN is typically 20 to 30% too narrow, by our tests."], "values": {"electron_mass_mₑ": 0.45, "electron_masses_by_direction_mₑ": {"at 13° from the normal to the ab plane": 0.43, "at 13° from b": 0.45, "at 6° from a": 0.49}, "electron_density_of_states_mass_mₑ": 0.45, "effective_density_of_conduction_states_at_300_K_per_cm3": 7.5e+18, "conduction_bottom_at": "Γ", "distance_to_the_next_conduction_band_eV": 1.5, "hole_mass_mₑ": 11, "hole_masses_by_direction_mₑ": {"at 15° from c": 6.8, "at 7° from b": 11, "at 12° from the normal to the bc plane": 26}, "hole_density_of_states_mass_mₑ": 12, "effective_density_of_valence_states_at_300_K_per_cm3": 1e+21, "valence_top_at": "near k = (0.24, 0.33, −0.17)", "distance_to_the_next_valence_band_eV": 0.0}, "structure": {"cell": {"a": 5.116, "b": 9.142, "c": 9.587, "alpha": 73.07, "beta": 78.02, "gamma": 78.98}, "sites": [["Li", "2i", 0.1356, 0.4078, 0.4064], ["Li", "2i", 0.2729, 0.9061, 0.0231], ["Li", "2i", 0.3138, 0.7673, 0.5568], ["Li", "2i", 0.3471, 0.5767, 0.113], ["Ge", "2i", 0.118, 0.5943, 0.8513], ["Ge", "2i", 0.1891, 0.254, 0.9353], ["Ge", "2i", 0.188, 0.0996, 0.6814], ["Ge", "2i", 0.2645, 0.097, 0.2691], ["Ge", "2i", 0.4096, 0.4203, 0.6453], ["O", "2i", 0.0498, 0.2602, 0.3022], ["O", "2i", 0.0523, 0.4309, 0.7757], ["O", "2i", 0.0992, 0.9344, 0.3732], ["O", "2i", 0.1025, 0.1005, 0.8665], ["O", "2i", 0.1491, 0.7326, 0.9507], ["O", "2i", 0.2327, 0.4224, 0.0136], ["O", "2i", 0.2663, 0.5676, 0.4841], ["O", "2i", 0.3182, 0.2636, 0.5684], ["O", "2i", 0.3468, 0.0995, 0.0829], ["O", "2i", 0.4325, 0.9361, 0.6594], ["O", "2i", 0.4449, 0.5797, 0.7302], ["O", "2i", 0.4866, 0.7293, 0.1886]], "relaxed_in": "r²SCAN", "starting_structure": "a measured one from the Crystallography Open Database"}, "ground_state": {"method": "r²SCAN", "program": "dft", "energy_above_hull_meV_per_atom": 1, "magnetic_order": "none"}, "run_times": {"this_property": ["r²SCAN single point with band energies, 6 runs (42 atoms, 24 k-points): from 8 s (bands at 1 k-point) to 79 s (bands at 320 k-points) on 16 vCPUs (AMD EPYC), summing to 4.1 min.", "BoltzTraP2, band interpolation and Boltzmann transport (42 atoms, 9 bands, 596 irreducible k-points): 7 s on 4 vCPUs (AMD EPYC).", "Together these used 66 vCPU-minutes."]}}